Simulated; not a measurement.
{"formula": "La3Ru", "space_group": "Cmcm", "property": "electric field gradients and quadrupole couplings", "method": {"name": "r²SCAN", "program": "dft", "known_error": "In our tests on 74 crystals, 83 quadrupole couplings of various elements lay typically 10% from the measured ones, and within 25% four times in five, though small ones can be far off."}, "notes": ["The gradients are for atoms at rest. Vzz is the tensor's principal value of largest size. A coupling is the size of eQVzz/h, for the isotope's tabulated quadrupole moment Q (Stone, IAEA, INDC(NDS)-0833, 2021). A site's number counts its element's sites in the structure's order."], "caution": "Some of these results are doubtful; see the notes after them.", "values": {"sites": {"La1": {"Vzz_1e21_V_per_m2": 3.8, "asymmetry": 0.32, "Vzz_axis": "along b", "isotope": "139La", "quadrupole_coupling_size_MHz": 18.9, "highest_NQR_line_MHz": 4.01}, "La2": {"Vzz_1e21_V_per_m2": 5.94, "asymmetry": 0.53, "Vzz_axis": "at 81° to its shortest bond (to Ru)", "isotope": "139La", "quadrupole_coupling_size_MHz": 29.6, "highest_NQR_line_MHz": 6.15}, "Ru": {"Vzz_1e21_V_per_m2": -10.1, "asymmetry": 0.14, "isotope": "101Ru", "quadrupole_coupling_size_MHz": 112, "highest_NQR_line_MHz": 33.5}}}, "structure": {"cell": {"a": 4.004, "b": 12.7, "c": 9.952}, "sites": [["La", "4c", 0, 0.0904, 0.25], ["La", "8f", 0, 0.3542, 0.0776], ["Ru", "4c", 0, 0.7369, 0.25]], "relaxed_in": "r²SCAN", "starting_structure": "a calculated one from the Alexandria database"}, "ground_state": {"method": "r²SCAN", "program": "dft", "energy_above_hull_meV_per_atom": 65, "magnetic_order": "none"}, "notes_on_the_results": {"notes": ["At Ru, a coarser mesh of k-points may change the gradient by up to a quarter, or by 0.04 × 10²¹ V/m² where it is small.", "The remaining notes are on the crystal's structure and ground state.", "Another structure of this formula, one from the Materials Project in space group Pnma, lies 39 meV per atom below the crystal."]}, "run_times": {"this_property": ["r²SCAN single point with electric field gradients, 2 runs (8 atoms): 14 s (1,680 k-points) and 18 s (800 k-points) on 16 vCPUs."]}}